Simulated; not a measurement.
{"film": "amorphous In–Ga–Zn oxide (In:Ga:Zn = 3:1:1)", "defect": "an oxygen vacancy", "method": "Plane-wave PAW DFT in VASP 6.6.1, with the potentials In_d, Ga_d_GW, Zn, O and H, at 450 eV, in a periodic amorphous cell of about 72 metal atoms, made self-consistent at the one k-point (¼, ¼, ¼). Each run begins with a rough one in PBEsol, which in a charged cell gives a BRMIX warning, as it starts from neutral atoms. Every run is a single point at a structure that r²SCAN relaxed in our DFT code, in a cell that a learned potential had quenched. A defect's structure is a minimum from a search about one site. It needn't be the lowest there, nor its charge the stable one. The cell has one defect for about 100 O, and a uniform background cancels any charge. Its O are matched to the perfect film's by the least movement, which also names any vacant site, and a distance from the defect is from the nearest of that site and its H. The O K edge is the absorption of X-rays by one O's 1s electron, in the dipole approximation, as the mean of three polarisations. The cell is made self-consistent, without spin, with a whole 1s electron or half of one taken from that O and from the cell, in the meta-GGA r²SCAN or LAK. With that density held, the empty levels are found at four special k-points. A line's energy is its level, plus the cost in total energy of the whole hole in the same functional, plus one constant for each method, which puts crystalline ZnO's highest peak at 537.6 eV, the median of seven published spectra, which span 1.1 eV. Lines are Gaussians, 1 eV wide at half height, and there are no vibrations or excitations of a second electron. Everything is for 528 to 548 eV. The edge is where the cross-section first reaches 0.25 Mb, the mean energy is weighted by it, and a peak is a maximum that stands out by 3% of the highest. An initial-state shift is the depth of r²SCAN's 1s level with no hole, less the mean in the perfect cell. For that, the levels of the half of the atoms that lie furthest from the defect are aligned with the perfect cell's. The O is the hydroxyl's, or at a vacancy the one within 4 Å whose level the vacancy changes most, up or down. It's compared with the O at the same site of the perfect film. A film's spectrum would be the mean over all its O. The initial-state shifts aren't corrected for the charged defect's periodic images or background. In, Ga and Zn count as bonded to O within 2.65, 2.35 and 2.5 Å, and to H within 2.45, 2.2 and 2.25, and H to O within 1.3.", "film's_making": "The film is modelled by 8 cubic, periodic and stoichiometric cells of 168 atoms, with no surface and no hydrogen of their own. A learned potential cooled each from a melt, at 10 K/ps from 1,900 to 700 K, at no pressure. r²SCAN relaxed the cells to zero pressure, though a cube keeps a shear stress of about 1 GPa, and aged them: it put a vacancy (neutral, and +2) or a proton at each O, or a hydride beside each metal atom, relaxed, undid that and relaxed again, and kept any form that was over 0.04 eV lower with no O–O or metal–metal bond. A wider search can still find lower ones. A sputtered or ALD film isn't made so, and its structure may differ.", "known_errors": "At three sites in r²SCAN with a whole hole, a 3×3×3 mesh in place of the four k-points changed the cross-section by 1% on average, and moved the edge and peaks by at most 0.1 eV, though a faint peak can come or go. No larger cell was tried, and no second code has repeated a spectrum.", "lab_check": "Six measured peaks of crystalline β-Ga₂O₃, In₂O₃ and Mg(OH)₂ were compared with our nearest ones. On the scale that we had fixed beforehand, from the highest peaks of ZnO and MgO, r²SCAN's with a whole hole were 1.0 eV off on average, or 30% of the peaks' spacing, which misses our bar of 15%. That matched different peaks of MgO, so after seeing the spectra we set the scale here on ZnO alone. On it the miss is 0.5 eV (15%) with a whole hole in either functional, which is no fresh test. Half a hole does as well on the oxides, but gives no separate first peak in the hydroxide. The heights weren't checked, and we found no measured spectrum of a film like these or of a defect.", "series": "O K edges: oxygen vacancies in amorphous In–Ga–Zn oxide (In:Ga:Zn = 3:1:1)", "cell": {"name": "cell 4, site 114", "atoms_with_no_defect": "In42 Ga14 Zn14 O98", "side_Å": 13.01, "film's_density_g/cm³": 6.27}, "charge": "+2", "metals_about_the_vacant_site_in_the_perfect_film": "In2Zn", "atoms_within_4_Å_of_the_defect_or_described_below,_by_their_numbers_in_this_cell,_xyz_in_Å": "the vacant site: 0.00 0.00 0.00; In 25: -2.30 1.19 -0.15; In 5: 1.65 -1.02 -1.76; O 81: -2.10 0.15 1.70; O 71: 0.33 0.02 2.77; Zn 66: -1.05 -1.28 2.38; O 88: 1.54 -2.47 -0.27; O 70: -1.47 1.66 -1.97; O 129: -1.63 -2.37 -0.76; Ga 46: -0.16 -3.07 0.03; O 130: 1.41 0.75 -2.73; O 126: 3.31 -0.40 -0.61; In 28: -0.95 1.70 2.86; O 156: -1.81 2.78 1.17; O 120: 2.83 0.94 1.93; O 117: 0.24 -1.86 -3.02; O 72: -0.40 -3.02 1.91; In 18: 1.66 2.65 -1.93; Zn 58: -1.66 -2.00 -2.72; O 83: 1.17 3.60 -0.16; Ga 43: 2.08 -0.26 3.17", "about_this_form": ["The film doesn't go back once this defect is undone, so its changes include a lasting rearrangement."], "O": "atom 71", "is": "the most changed O within 4 Å", "neighbours_(and_how_many_O_each_metal_has)": "Ga at 1.82 Å (5 O), Zn at 1.93 Å (4 O), In at 2.11 Å (5 O)", "from_the_defect_Å": 2.78, "in_the_perfect_film": "Ga at 1.85 Å (4 O), Zn at 1.95 Å (4 O), In at 2.24 Å (6 O), In at 2.30 Å (5 O)", "moved_from_there_Å": 1.34, "initial-state_shift_in_r²SCAN_eV": -0.43, "of_which_the_change_from_the_perfect_film_eV": -0.74, "absorption_in_the_perfect_film": {"cross-section_in_Mb_at_every_0.5_eV_from_528_eV": {"r²SCAN, whole hole": "0.00 0.00 0.00 0.00 0.00 0.00 0.02 0.06 0.17 0.38 0.62 0.86 0.98 1.10 1.14 0.88 0.63 0.60 0.67 0.69 0.65 0.62 0.64 0.69 0.73 0.73 0.65 0.59 0.52 0.43 0.37 0.34 0.31 0.32 0.31 0.29 0.30 0.35 0.39 0.38 0.35", "r²SCAN, half a hole": "0.00 0.00 0.00 0.00 0.00 0.02 0.05 0.12 0.24 0.39 0.54 0.64 0.82 1.17 1.26 1.00 0.78 0.76 0.81 0.82 0.78 0.74 0.76 0.83 0.92 0.88 0.80 0.78 0.69 0.57 0.49 0.42 0.40 0.40 0.35 0.33 0.37 0.43 0.44 0.40 0.39", "LAK, whole hole": "0.00 0.00 0.00 0.00 0.00 0.01 0.02 0.07 0.19 0.39 0.62 0.84 0.96 1.11 1.12 0.82 0.60 0.58 0.64 0.66 0.62 0.59 0.61 0.65 0.70 0.71 0.63 0.56 0.51 0.43 0.38 0.34 0.31 0.31 0.30 0.28 0.29 0.34 0.39 0.37 0.34"}, "peaks_in_eV_(and_Mb)": {"r²SCAN, whole hole": "534.8 (1.17), 537.3 (0.69), 540.3 (0.74), 547.2 (0.40)", "r²SCAN, half a hole": "534.8 (1.29), 537.3 (0.83), 540.1 (0.92), 546.8 (0.44)", "LAK, whole hole": "534.8 (1.16), 537.4 (0.67), 540.3 (0.71), 547.1 (0.39)"}, "edge_eV": {"r²SCAN, whole hole": 532.22, "r²SCAN, half a hole": 532.03, "LAK, whole hole": 532.17}, "mean_energy_eV": {"r²SCAN, whole hole": 538.67, "r²SCAN, half a hole": 538.94, "LAK, whole hole": 538.66}}, "absorption_with_the_defect": {"cross-section_in_Mb_at_every_0.5_eV_from_528_eV": {"r²SCAN, whole hole": "0.00 0.00 0.00 0.00 0.01 0.03 0.10 0.26 0.43 0.45 0.45 0.57 0.77 0.78 0.73 0.71 0.70 0.83 0.95 0.90 0.76 0.70 0.64 0.55 0.50 0.48 0.49 0.49 0.45 0.40 0.41 0.48 0.51 0.47 0.42 0.42 0.40 0.38 0.35 0.33 0.34", "r²SCAN, half a hole": "0.00 0.00 0.00 0.01 0.03 0.08 0.18 0.32 0.40 0.41 0.43 0.56 0.71 0.75 0.75 0.70 0.74 0.89 1.04 1.03 0.97 0.92 0.81 0.71 0.64 0.61 0.61 0.59 0.52 0.49 0.55 0.61 0.59 0.52 0.52 0.50 0.48 0.44 0.40 0.38 0.42", "LAK, whole hole": "0.00 0.00 0.00 0.00 0.01 0.04 0.13 0.29 0.43 0.43 0.44 0.59 0.79 0.79 0.72 0.67 0.68 0.80 0.89 0.82 0.72 0.67 0.61 0.54 0.49 0.46 0.47 0.48 0.44 0.41 0.42 0.47 0.49 0.44 0.40 0.40 0.38 0.36 0.33 0.32 0.34"}, "peaks_in_eV_(and_Mb)": {"r²SCAN, whole hole": "534.2 (0.80), 537.1 (0.96), 543.9 (0.52)", "r²SCAN, half a hole": "534.8 (0.75), 537.2 (1.06), 543.6 (0.62)", "LAK, whole hole": "534.2 (0.82), 537.0 (0.89), 543.8 (0.49)"}, "edge_eV": {"r²SCAN, whole hole": 531.47, "r²SCAN, half a hole": 531.26, "LAK, whole hole": 531.39}, "mean_energy_eV": {"r²SCAN, whole hole": 538.86, "r²SCAN, half a hole": 539.11, "LAK, whole hole": 538.79}}, "change_from_the_perfect_film_eV": {"edge": {"r²SCAN, whole hole": -0.75, "r²SCAN, half a hole": -0.78, "LAK, whole hole": -0.78}, "mean energy": {"r²SCAN, whole hole": 0.19, "r²SCAN, half a hole": 0.17, "LAK, whole hole": 0.14}}, "run_times": ["r²SCAN ground state, with core levels and field gradients, in VASP, 2 runs (167 to 168 atoms): 842 to 895 s each on 16 vCPUs (AMD EPYC).", "r²SCAN single point with a core hole, and its absorption at that density, in VASP, 2 runs (167 to 168 atoms): 2,396 to 3,330 s each on 16 vCPUs (AMD EPYC).", "r²SCAN single point with half a core hole, and its absorption at that density, in VASP, 2 runs (167 to 168 atoms): 2,280 to 3,643 s each on 16 vCPUs (AMD EPYC).", "LAK single point with a core hole, and its absorption at that density, in VASP, 2 runs (167 to 168 atoms): 1,867 to 2,029 s each on 16 vCPUs (AMD EPYC, Intel Xeon).", "LAK ground state, with core levels and field gradients, in VASP, 2 runs (167 to 168 atoms): 495 to 671 s each on 16 vCPUs (Intel Xeon)."]}